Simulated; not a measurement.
{"material": "amorphous Y₀.₇Pr₀.₃O₁.₅ on monolayer MoS₂", "family": "amorphous insulators on monolayer channels", "design": {"channel": "MoS2", "host": "Y", "guest": "Pr", "share": 0.3, "nitrogen": 0}, "what": "band alignment of amorphous Y₀.₇Pr₀.₃O₁.₅ and monolayer MoS₂, as the mean of 16 stacks", "method": "A stack is periodic, with one perfect trigonal prismatic sheet of 12 formula units between the two faces of a film of the insulator. The film was melted and quenched alone by the learned potential PET-MAD, with every mass set to 25 u, and four hydrogens on each face, which extra anions balance (two H₂O in an oxide). Restraints kept it within 21 Å, the anions apart, and each hydrogen on an anion near its face. That potential, with D3's dispersion, laid the sheet on the film and set the stack's height. Then r²SCAN+rVV10 relaxed its atoms for up to about eight steps at Γ, and r²SCAN at one other k-point lined up the sheet and the film's middle by the potentials at their atoms. The insulator's edges are medians over 6 cells of the glass alone, which PET-MAD quenched and r²SCAN relaxed. They are from PBE0 with 1/ε∞ of exact exchange, in one snapshot of PET-MAD's zero-point and 300 K vibrations. The sheet is cut from the 2H crystal, as r²SCAN+rVV10 relaxes that. Its edges are the free sheet's in HSE06, each moved as spin–orbit coupling moves r²SCAN's. The code is our DFT code, but for the crystal, the spin–orbit shifts and the glass's ε∞, which are VASP's. The optical permittivity is from r²SCAN in VASP.", "check_against_measurements": {"summary": "This method failed its check, against 20 barriers for holes by photoemission on MoS₂ and WS₂ of one or more layers. A change of insulator was 1.31 eV off (root mean square), where 0.5 was allowed and predicting no change gives 1.28. The values were 1.0 eV off, and the worst, one each of TiO₂ and ZnO, 2.5 eV. Three changes of channel on silica were 0.95 eV off, against 0.57. Six conduction edges by internal photoemission were from 0.4 eV too low to 1.4 eV too high. These figures are from before hydrogen was tethered to the anions in the melt. The channel's gap, which the barrier for electrons subtracts, is unchecked, as are the density, the permittivity and the bonds.", "properties": {}}, "known_limit": "Where our DFT code holds a lanthanide's 4f shell in the core, it uses pslibrary's PAW files with an added f projector. That projector was set by agreement with VASP, so a repeat in VASP isn't wholly independent.", "caveats": ["The barriers rest on the dipoles of the film's faces, which the potential and the assumed amount of hydrogen set, and the standard errors leave that out. The potential feels no long-range field, and nothing keeps a film unpolarised. So a stack's barriers are for the film's middle, between faces whose own can differ by 2 eV. An insulator that is grown on a sheet may meet it quite differently, and its screening of the sheet's gap isn't included.", "A stack has a gap if r²SCAN gives it over 0.3 eV at its one k-point. The others are averaged in, and the mean is unsound if they are the majority.", "The learned potential treated Pr as La. DFT has Pr with its 4f shell in the core, so the edges leave out any 4f levels.", "By our own rule, a cell is partly crystallised if its cations' strongest Bragg peak is over half a perfect crystal's. Glassy ones have 0.15 to 0.4 of it, and some lie between.", "The hybrid's gaps of these glasses can miss those of real films by about 2 eV either way. Silica's is 9.9 eV against a measured 8.9 (Afanas'ev and Stesmans, 2000).", "The quick quench leaves defects in some films, such as molecules of water, or silicon with under four anions."], "caution": "Some of these results are doubtful; see the notes after them.", "percent_of_stacks_with_a_gap": 100.0, "channel_gap_ev": 2.088, "values": {"electron_barrier_ev": 3.419, "hole_barrier_ev": -0.062, "insulator_gap_ev": 5.446, "density_g_cm3": 5.398, "optical_permittivity": 3.926}, "standard_errors_of_sampling": {"electron_barrier_ev": 0.104, "hole_barrier_ev": 0.09, "insulator_gap_ev": 0.078, "density_g_cm3": 0.028, "optical_permittivity": 0.019}, "standard_deviation_between_stacks_ev": 0.347, "with_the_glass_edges_from": {"r2scan": {"electron_barrier_ev": 2.871, "hole_barrier_ev": -1.068}, "hse06": {"electron_barrier_ev": 3.137, "hole_barrier_ev": -0.373}, "dielectric_dependent_pbe0_at_rest": {"electron_barrier_ev": 3.484, "hole_barrier_ev": 0.039}}, "partly_crystallised_but_counted_with_the_rest": {"stacks": "8 of 16", "cells_of_the_glass": "1 of 6"}, "estimate_for_four_sheets": {"how": "No such stack was calculated. Four free sheets' edges are placed by the potentials at their outermost sheet's atoms, in the monolayer's line-up. They are from a 6×6 k-mesh, which can widen the gap by about 0.1 eV.", "electron_barrier_ev": 3.427, "hole_barrier_ev": 0.478, "channel_gap_ev": 1.541}, "definitions": "The barrier for holes is the channel's valence edge less the insulator's, and that for electrons is the insulator's conduction edge less the channel's. By our own rule, the glass's valence edge passes over one filled level for every 20 anions, which in oxides usually puts it 0.2 to 0.7 eV under the highest, and with nitrogen can put it further. Its conduction edge passes over up to as many empty levels that are spread over fewer than ten atoms.", "notes_on_the_results": {"caveats": ["Half or more of this design's stacks partly crystallised, so its mean barriers aren't those of a wholly amorphous insulator."]}, "run_times": ["r²SCAN and HSE06 on the channel in our DFT code, 2 runs (3 to 12 atoms): 8 to 30 s each on 16 vCPUs (AMD EPYC, Intel Xeon).", "melt, quench and vibrations of the glass with PET-MAD, 6 runs (100 atoms): 1,886 to 2,289 s each on 4 vCPUs (AMD EPYC).", "r²SCAN relaxation of the glass in our DFT code, 6 runs (100 atoms): 121 to 597 s each on 16 vCPUs (AMD EPYC, Intel Xeon).", "levels of the glass in our DFT code, once with HSE06 and twice with dielectric-dependent PBE0, 6 runs (100 atoms): 239 to 420 s each on 16 vCPUs (AMD EPYC, Intel Xeon).", "melt and quench of the film with PET-MAD, 16 runs (112 atoms): 1,310 to 2,266 s each on 4 vCPUs (AMD EPYC).", "relaxation of the sheet on the film with PET-MAD and D3, 16 runs (148 atoms): 244 to 1,147 s each on 4 vCPUs (AMD EPYC, Intel Xeon).", "r²SCAN+rVV10 relaxation of the stack in our DFT code, 16 runs (148 atoms): 97 to 391 s each on 16 vCPUs (AMD EPYC, Intel Xeon)."]}